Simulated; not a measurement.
{"formula": "Ba2Cu3ZnF14", "space_group": "C2/c", "property": "refractive index and optical absorption", "method": {"name": "r²SCAN by independent particles, moved to HSE06's gap, without excitons, local fields, phonons or spin–orbit coupling", "program": "dft", "known_error": "We have no test on magnets, and in our tests on 54 other crystals with direct gaps over 1.2 eV, it missed the refractive index measured below the gap by 3% on average."}, "notes": ["HSE06 can hold up moments and open a false gap in a compound of more than divalent copper that is really a metal.", "The onsets share the error of HSE06's gap. In our tests on 44 magnetic insulators of 3d metals, HSE06 missed the measured gap, mostly an edge of absorption, by 0.7 eV on average, and was usually too wide.", "The remaining notes are on the crystal's structure and ground state.", "r²SCAN can choose the wrong magnetic order, or give one to a crystal that really has none."], "caution": "Some of these results are doubtful; see the notes after them.", "structure": {"cell": {"a": 13.663, "b": 5.187, "c": 14.285, "beta": 91.36}, "sites": [["Ba", "8f", 0.1904, 0.4431, 0.1195], ["Cu", "4a", 0, 0, 0], ["Cu", "8f", 0.1166, 0.491, 0.3734], ["Zn", "4e", 0, 0.9407, 0.25], ["F", "8f", 0.0085, 0.3989, 0.6631], ["F", "8f", 0.0538, 0.0564, 0.1225], ["F", "8f", 0.0755, 0.305, 0.4815], ["F", "8f", 0.1142, 0.1956, 0.292], ["F", "8f", 0.1236, 0.2113, 0.954], ["F", "8f", 0.1664, 0.2998, 0.7768], ["F", "8f", 0.2455, 0.4261, 0.4151]], "relaxed_in": "r²SCAN", "starting_structure": "a calculated one from the Materials Project"}, "values": {"refractive_index_at_long_wavelengths": 1.89, "electronic_permittivity": 3.59, "refractive_index_at_589_nm": 2.51, "refractive_index_at_589_nm_by_polarisation": {"nearly perpendicular to the ac plane": 2.85, "at 39° from c": 2.96, "at 40° from a": 1.71}, "birefringence_at_long_wavelengths": 0.346, "birefringence_at_589_nm": 1.25, "abbe_number": null, "onset_of_direct_absorption_at_1_per_μm_eV": 2.03, "onset_above_band_gap_eV": 0.0, "onset_of_direct_absorption_at_10_per_μm_eV": 2.03, "direct_absorption_at_589_nm_per_μm": 73, "efficiency_of_an_ideal_solar_cell_0.5_μm_thick_by_direct_absorption_percent": 14.4}, "ground_state": {"method": "r²SCAN", "program": "dft", "energy_above_hull_meV_per_atom": 19, "magnetic_order": "antiferromagnetic"}, "notes_on_the_results": {"notes": ["Every transition is moved up by 1.59 eV, which makes the least direct gap 2.03 eV, as in HSE06. That is also its band gap.", "The transition across r²SCAN's least direct gap is weak: its Kane energy 2|p|²/m is 0.07 eV, as a mean over polarisations. Several states lie at each end, and the Kane energy is summed over those at one end. No transition at that point up to 3.0 eV higher has a mean Kane energy of 1 eV. But absorption is strong just above that gap, so the transition across the least direct gap doesn't describe the edge.", "The polarisations' onsets lie close together: their spread, from where one reaches 1 per μm to where all do, is 0.05 eV.", "Up to 9 eV, the mean ε₂, smoothed by 0.1 eV, has peaks of 8.9 at 2.1 eV, 1.2 at 3.3 eV, 1.9 at 5.1 eV and 1.6 at 6.0 eV.", "Light of 589 nm lies above the direct gap, so the index there is the real part of a complex one, which we haven't tested and which can change fast with the wavelength. The mean index doesn't rise from 656 nm to 486, where it is 2.62 and 0.86, so it has no Abbe number.", "The mean indices, the absorption, its onsets and the efficiency are from n and k averaged over the three principal polarisations, whose permittivities are the eigenvalues of the complex tensor. The electronic permittivity is the mean of those eigenvalues in the static limit, and so needn't be the mean index squared. At 589 nm the three polarisations have indices of 1.71, 2.90 and 2.91, and coefficients 4πk/λ of 0.74, 118 and 101 per μm. The principal polarisations aren't all linear here, so their indices differ from those of linear ones, which give the birefringence. Where the polarisations differ much, a real film or powder can be far from their mean, depending on its grains' size and orientation. Strong transitions at lower photon energies push at least one polarisation's ε₁ near or below zero there. Local fields and those transitions' lifetimes would move and weaken that resonance, so the values at this wavelength are only rough.", "Sunlight (AM1.5G) offers 14.0 mA/cm² above the band gap of 2.03 eV, of which a film 500 nm thick on a mirror, with no reflection at its front, absorbs 9.1. With only the radiative loss of a perfect absorber with that gap, a film's efficiency would be 14.4%. That is as uncertain as the absorption near the edge.", "At photon energies where a polarisation has a negative ε₁ and an ε₂ under 0.05, it reflects light and hardly absorbs it, so its k counts as zero in the absorption, the onsets and the efficiency. That holds for a uniform film, and for these smeared lines, which have no far tails. Lines with tails could absorb much of that light, and so could a film of very fine grains, unless all three ε₁ are negative. Counting that k would raise the efficiency from 14.4 to 15.8%.", "The shift exceeds the gap that it corrects, so the strength of the absorption near the edge is uncertain. Where that absorption is strong, the index is uncertain too, even at long wavelengths. In a magnet one shift for all transitions is crude, and those within an ion's own shell, which colour many such crystals, are missing. Its magnetic order, with its orbitals, has less symmetry than the given structure, and so adds to any difference between polarisations. Domains, or warmth, would average that part out.", "The remaining notes are on the crystal's structure and ground state.", "Started from a learned potential's guess instead, DFT relaxes the crystal into another form, with space group C2/c and 12.95 Å³ per atom, which is 4 meV per atom lower.", "Without a U, the gap in r²SCAN of a compound with moments on an open d shell can be several times too narrow."]}, "run_times": {"this_property": ["HSE06 single point with band energies (80 atoms, 6 k-points, bands at 2 k-points, spin-polarised): 2.1 min on 32 vCPUs (AMD EPYC).", "r²SCAN single point with independent-particle optics (80 atoms, 48 k-points, 637 bands, k·p interpolation between the k-points, spin-polarised): 9.1 min on 16 vCPUs (AMD EPYC).", "r²SCAN single point with independent-particle optics (80 atoms, 48 k-points, 1 k-point for the optics, 130 empty bands, spin-polarised): 9.1 min on 16 vCPUs (AMD EPYC).", "Together these used 6.0 vCPU-hours."]}}